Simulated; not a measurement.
{"formula": "MgNiGe2O6", "space_group": "C2/c", "property": "effective masses", "method": {"name": "r²SCAN+U without spin–orbit coupling or phonons, as the bare bands' conductivity masses, averaged over each edge's carriers at 300 K", "program": "The DFT code and BoltzTraP2 26.3.1"}, "notes": ["A carrier's mass is the harmonic mean over directions.", "The distance to the next band is the least at one k-point, among the states within 0.1 eV of the edge.", "The moments are held in their order, which a real crystal may have lost at 300 K. Another order, even of nearly the same energy, can halve or double a heavy mass.", "These masses can depend strongly on the U, and with the same U two codes differed by a quarter in one of our tests. Real carriers in such a crystal may hop as small polarons, which are left out.", "The remaining notes are on the crystal's structure and ground state.", "In our tests on oxides of divalent Mn or Ni, the gap in r²SCAN with a U was mostly too narrow, by up to 1.8 eV.", "r²SCAN+U can choose the wrong magnetic order, or give one to a crystal that really has none."], "caution": "Some of these results are doubtful; see the notes after them.", "structure": {"cell": {"a": 9.601, "b": 8.891, "c": 5.153, "beta": 100.7}, "sites": [["Mg", "4e", 0, 0.2328, 0.25], ["Ni", "4e", 0, 0.5913, 0.25], ["Ge", "8f", 0.199, 0.0947, 0.7936], ["O", "8f", 0.1162, 0.4095, 0.1306], ["O", "8f", 0.1173, 0.2439, 0.6186], ["O", "8f", 0.1383, 0.0704, 0.1017]], "relaxed_in": "r²SCAN+U (U = 2.4 eV on Ni)", "starting_structure": "a calculated one from the Materials Project"}, "values": {"electron_mass_mₑ": 0.37, "electron_masses_by_direction_mₑ": {"at 15° from c": 0.35, "across that direction": 0.38}, "electron_density_of_states_mass_mₑ": 0.36, "effective_density_of_conduction_states_at_300_K_per_cm3": 5.5e+18, "distance_to_the_next_conduction_band_of_its_spin_eV": 1.38, "hole_mass_mₑ": 6.7, "hole_masses_by_direction_mₑ": {"at 17° from a": 4.6, "along b": 5.8, "at 17° from the normal to the ab plane": 16}, "hole_density_of_states_mass_mₑ": 7.2, "effective_density_of_valence_states_at_300_K_per_cm3": 4.8e+20, "distance_to_the_next_valence_band_of_its_spin_eV": 0.0}, "ground_state": {"method": "r²SCAN+U", "program": "dft", "energy_above_hull_meV_per_atom": 13, "magnetic_order": "antiferromagnetic"}, "notes_on_the_results": {"notes": ["The magnetic cell is twice as large as the crystal's primitive cell. That folds the bands, so the next band can be the same one, brought from another wavevector."], "on_the_method": {"known_error": "We have no test on magnets or on bands as narrow as its holes', whose masses depend strongly on the functional and the U, and whose real carriers often hop as small polarons."}}, "run_times": {"this_property": ["r²SCAN+U single point with band energies, 6 runs (40 atoms, 96 k-points, spin-polarised): from 47 s (bands at 42 k-points) to 2.8 min (bands at 320 k-points) on 16 vCPUs (AMD EPYC), summing to 11 min.", "BoltzTraP2, band interpolation and Boltzmann transport (40 atoms, 12 bands, 415 irreducible k-points): 19 s on 4 vCPUs (Intel Xeon).", "Together these used 2.9 vCPU-hours."]}}